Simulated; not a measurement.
{"material": "amorphous SiO₂/largely crystalline HfO₂ with an oxide layer of 75% Ge and 25% Nb", "family": "dipole layers between amorphous silica and largely crystalline hafnia", "design": {"dopant": "Nb", "codopant": "Ge", "share": 75}, "added_cations_1e14_per_cm2": {"Ge": 5.44, "Nb": 1.81}, "method": "Learned potentials made this structure. NEP89 quenched the two films, and PET-MAD relaxed them, and then, with every mass set to 25 u, melted the middle of the stack at 5000 K, held it at 3200 K for 4.5 ps, cooled it to 1400 K in 9 ps and then to 100 K, and relaxed it. r²SCAN at 500 eV (PAW, Γ point, dipole correction) then relaxed it for up to 12 steps, towards 0.12 eV/Å. Atoms tagged 0 stayed where the potentials put them, and those tagged 2 moved as one body. The undoped stacks' and crystalline oxides' values were calculated beforehand in the DFT code, with the same PAW files. A threshold shift is the vacuum step of a blank, which is the same stack with a layer of HfO₂, less this stack's.", "check_against_measurements": "This method missed its check: for six elements, differences between mean shifts were 0.32 V off, where 0.25 was allowed and predicting no change gives 0.44. That supports a large change's direction, and not its size. The other quantities are unchecked. No measured shift was compared for Ge. No measured shift was compared for Nb.", "limits": "There is no silicon channel, gate metal or fixed charge, and the layer was put at the interface by hand. The potentials have no explicit long-range electrostatics. PET-MAD's energies favour large dipoles more than r²SCAN's do, so it probably exaggerates differences between layers. The slab's free faces can set its gap. The melt's height is fixed by an assumed volume for each oxide, which the added thickness mostly repeats.", "note": "This is one small glass. Its step scatters from glass to glass by 0.6 to 1.2 V, depending on the layer, so only the mean of many is a prediction. A state's shares are as the DFT code divides it among the atoms, and another division would give other shares.", "zero_of_the_shifts": "The blank only adds HfO₂ to HfO₂, which should shift nothing, yet its vacuum step lies 0.26 ± 0.05 V from that of the stack with no layer, for an unknown cause. So the zero of these shifts is unsure by about that much, and those from the blank were mostly more negative than the measured ones. This layer's mean shift is negative from the blank and positive from the stack with no layer, so the calculation doesn't show which way it moves a threshold.", "threshold_shift_of_all_cells_V": {"mean": -0.084, "standard_error": 0.078, "cells": 128, "mean_from_the_stack_with_no_layer": 0.18}, "r2SCAN": {"vacuum_step_hafnia_less_silica_eV": -0.031, "slab_gap_eV": 3.274, "highest_filled_state_shares": {"O": 0.95, "Si": 0.0, "Hf": 0.05, "Ge": 0.0, "Nb": 0.0}, "lowest_empty_state_shares": {"O": 0.38, "Si": 0.01, "Hf": 0.02, "Ge": 0.03, "Nb": 0.56}, "threshold_shift_V": -1.562, "largest_force_left_eV_per_angstrom": 0.117, "dopants": {"Ge": {"effective_coordination_number": 4.05, "oxygen_bond_angstrom": 1.771, "share_of_its_oxygens_on_Si": 0.19, "share_of_its_oxygens_on_Hf": 0.62}, "Nb": {"effective_coordination_number": 4.67, "oxygen_bond_angstrom": 1.898, "share_of_its_oxygens_on_Si": 0.22, "share_of_its_oxygens_on_Hf": 0.44}}, "Si_O_Si_bridges": 42, "oxygens_on_one_Si": 11, "O_O_bonds": 0}, "structure_from_the_learned_potentials": {"cell_angstrom": [10.5, 10.5, 29.0], "elements": "O O O Si O O Si O O Si Si Si O O Si Si O Si O Si O Si Si Si O O Si O Si O O O Si Si O O Si O O Si O O Si O O O O O O O O O O Si O Si Si O O Si O O O O O O O O Si O O O O O O O Hf Hf Hf Hf Hf Hf O Hf O Hf O O O O Hf O Hf O O O Hf O O Hf O O O O O O Hf Hf O O O O Hf Hf O O O O O O O O O O Hf O O O O O Hf Hf Hf Hf O Hf O Hf O O O O O Hf O O Ge Ge O O Nb Ge O O O Ge O O Ge Nb O Ge O O O O O O O", "tags": "1001000010000011101111011111001000101000010000101111001100011000011101012112222121111112122211222211221111112121212121112122212122112222121212211111111111111111111111111", "positions_angstrom": [[0.85, 0.012, 12.619], [1.394, 6.51, 7.345], [8.62, 4.161, 5.088], [0.628, 6.614, 10.943], [8.257, 10.079, 8.628], [5.277, 7.773, 5.56], [3.845, 8.242, 6.128], [9.301, 0.424, 6.526], [5.197, 8.501, 9.871], [4.896, 7.31, 8.838], [1.675, 0.043, 8.714], [8.517, 4.153, 8.216], [9.757, 8.275, 7.259], [2.667, 0.768, 7.677], [8.329, 9.295, 10.081], [0.043, 1.885, 16.318], [6.07, 2.716, 12.416], [6.628, 7.547, 6.414], [4.191, 6.17, 9.725], [3.447, 0.815, 11.115], [4.218, 2.016, 10.134], [6.476, 6.64, 12.919], [4.367, 3.67, 6.131], [5.701, 9.166, 11.237], [7.134, 9.876, 10.997], [1.864, 5.562, 10.886], [8.35, 6.169, 10.65], [9.724, 6.038, 11.531], [2.022, 5.938, 5.963], [6.277, 7.185, 7.981], [9.746, 9.602, 10.771], [3.202, 4.806, 5.996], [3.911, 0.792, 6.666], [8.727, 9.536, 7.177], [6.208, 3.031, 9.72], [3.847, 7.892, 7.732], [0.108, 9.244, 12.108], [3.892, 2.138, 5.708], [4.679, 3.568, 7.72], [0.535, 7.675, 8.066], [0.061, 2.708, 6.257], [6.496, 4.348, 20.225], [7.195, 4.681, 5.758], [7.486, 8.92, 6.346], [1.434, 8.998, 8.31], [0.747, 5.16, 5.246], [5.574, 5.489, 13.646], [3.81, 9.864, 5.885], [0.155, 7.002, 9.451], [8.14, 7.667, 10.028], [5.815, 8.06, 12.415], [2.982, 1.645, 12.373], [7.202, 4.192, 7.296], [10.064, 4.243, 5.908], [7.071, 5.887, 11.607], [3.462, 5.752, 11.141], [5.148, 2.332, 8.649], [7.341, 6.294, 5.697], [0.371, 0.977, 8.512], [5.281, 3.157, 11.107], [2.346, 0.126, 10.172], [2.702, 7.331, 5.373], [9.688, 4.899, 7.359], [8.979, 2.593, 8.333], [5.714, 4.137, 5.28], [3.533, 6.788, 12.379], [4.238, 4.338, 11.39], [8.327, 4.98, 9.567], [9.943, 1.676, 7.381], [4.673, 7.494, 14.996], [5.21, 1.019, 7.662], [4.663, 10.352, 11.516], [9.971, 0.798, 23.912], [4.807, 9.727, 18.378], [6.516, 5.591, 16.351], [1.222, 3.191, 21.896], [2.974, 4.608, 22.377], [1.222, 1.946, 23.484], [8.228, 7.19, 23.487], [2.959, 0.189, 18.383], [6.474, 4.609, 22.377], [8.27, 3.191, 19.79], [1.669, 6.971, 17.807], [9.954, 0.07, 18.603], [2.72, 1.713, 19.875], [8.568, 4.737, 16.161], [7.922, 3.894, 14.498], [8.233, 8.44, 21.904], [2.949, 4.31, 20.211], [1.224, 5.719, 22.097], [9.975, 9.854, 22.39], [1.225, 8.44, 21.904], [1.174, 8.1, 19.879], [4.176, 1.774, 17.933], [9.978, 8.486, 23.866], [2.973, 8.488, 23.86], [8.223, 1.943, 23.482], [2.972, 3.241, 23.852], [4.768, 6.807, 18.298], [6.463, 5.63, 18.496], [9.972, 3.239, 23.857], [4.723, 0.47, 22.093], [10.282, 9.758, 20.338], [9.159, 0.968, 16.746], [6.202, 9.689, 20.331], [0.964, 1.454, 17.675], [4.708, 8.215, 19.831], [3.1, 5.605, 18.491], [4.725, 5.723, 22.089], [2.976, 9.535, 20.145], [6.471, 3.24, 23.848], [6.471, 1.754, 19.62], [2.971, 9.856, 22.386], [3.753, 3.159, 16.51], [2.978, 6.046, 23.905], [2.06, 3.893, 17.916], [8.225, 0.466, 22.098], [10.013, 4.228, 20.185], [6.547, 0.777, 17.187], [2.923, 6.984, 20.039], [2.973, 0.8, 23.908], [8.111, 9.533, 18.685], [1.221, 0.468, 22.099], [4.721, 3.196, 21.893], [6.473, 9.857, 22.385], [0.481, 1.236, 14.949], [6.475, 6.046, 23.904], [10.073, 3.417, 16.362], [8.229, 3.191, 21.896], [8.226, 5.719, 22.093], [1.201, 3.051, 19.585], [4.609, 2.843, 19.75], [4.722, 1.946, 23.478], [4.726, 7.192, 23.483], [9.974, 6.044, 23.909], [9.975, 4.606, 22.381], [6.651, 7.179, 19.972], [1.225, 7.191, 23.488], [3.237, 9.508, 13.644], [6.476, 8.488, 23.857], [7.896, 4.061, 18.012], [4.724, 8.445, 21.901], [6.471, 0.8, 23.906], [2.182, 0.683, 13.976], [7.734, 9.242, 15.59], [2.914, 2.003, 15.28], [8.254, 7.788, 19.402], [5.101, 5.801, 15.349], [9.648, 8.659, 13.302], [9.866, 7.277, 19.836], [8.968, 7.988, 14.893], [6.569, 2.865, 14.142], [3.641, 5.227, 16.165], [7.614, 7.045, 13.962], [2.715, 9.716, 16.458], [6.405, 0.1, 18.821], [8.065, 6.766, 17.959], [5.333, 3.314, 15.266], [3.39, 7.817, 13.836], [1.552, 8.282, 16.422], [7.177, 1.225, 14.441], [7.644, 0.442, 15.916], [4.778, 4.226, 18.301], [10.336, 8.893, 16.091], [9.744, 1.809, 19.528], [1.065, 7.963, 11.721], [9.578, 6.349, 15.582], [1.935, 7.411, 14.789], [1.144, 9.436, 18.319]]}, "structure_after_r2SCAN": {"cell_angstrom": [10.5, 10.5, 29.0], "elements": "O O O Si O O Si O O Si Si Si O O Si Si O Si O Si O Si Si Si O O Si O Si O O O Si Si O O Si O O Si O O Si O O O O O O O O O O Si O Si Si O O Si O O O O O O O O Si O O O O O O O Hf Hf Hf Hf Hf Hf O Hf O Hf O O O O Hf O Hf O O O Hf O O Hf O O O O O O Hf Hf O O O O Hf Hf O O O O O O O O O O Hf O O O O O Hf Hf Hf Hf O Hf O Hf O O O O O Hf O O Ge Ge O O Nb Ge O O O Ge O O Ge Nb O Ge O O O O O O O", "tags": "1001000010000011101111011111001000101000010000101111001100011000011101012112222121111112122211222211221111112121212121112122212122112222121212211111111111111111111111111", "positions_angstrom": [[0.878, -0.038, 12.566], [1.394, 6.51, 7.345], [8.62, 4.161, 5.088], [0.608, 6.572, 10.923], [8.257, 10.079, 8.628], [5.277, 7.773, 5.56], [3.845, 8.242, 6.128], [9.301, 0.424, 6.526], [5.208, 8.483, 9.879], [4.896, 7.31, 8.838], [1.675, 0.043, 8.714], [8.517, 4.153, 8.216], [9.757, 8.275, 7.259], [2.667, 0.768, 7.677], [8.343, 9.282, 10.071], [-0.051, 1.829, 16.179], [6.074, 2.699, 12.338], [6.628, 7.547, 6.414], [4.164, 6.151, 9.667], [3.445, 0.809, 11.122], [4.196, 2.031, 10.105], [6.41, 6.612, 12.859], [4.367, 3.67, 6.131], [5.717, 9.177, 11.233], [7.171, 9.849, 11.01], [1.834, 5.51, 10.849], [8.325, 6.168, 10.632], [9.693, 6.025, 11.517], [2.022, 5.938, 5.963], [6.277, 7.185, 7.981], [9.785, 9.579, 10.705], [3.202, 4.806, 5.996], [3.911, 0.792, 6.666], [8.727, 9.536, 7.177], [6.216, 3.021, 9.692], [3.847, 7.892, 7.732], [0.118, 9.21, 12.058], [3.892, 2.138, 5.708], [4.679, 3.568, 7.72], [0.535, 7.675, 8.066], [0.061, 2.708, 6.257], [6.405, 4.198, 20.034], [7.195, 4.681, 5.758], [7.486, 8.92, 6.346], [1.434, 8.998, 8.31], [0.747, 5.16, 5.246], [5.466, 5.492, 13.566], [3.81, 9.864, 5.885], [0.147, 6.973, 9.432], [8.147, 7.658, 9.991], [5.801, 8.072, 12.414], [2.981, 1.619, 12.383], [7.202, 4.192, 7.296], [10.064, 4.243, 5.908], [7.006, 5.893, 11.53], [3.435, 5.724, 11.079], [5.148, 2.332, 8.649], [7.341, 6.294, 5.697], [0.371, 0.977, 8.512], [5.265, 3.148, 11.063], [2.359, 0.111, 10.162], [2.702, 7.331, 5.373], [9.688, 4.899, 7.359], [8.979, 2.593, 8.333], [5.714, 4.137, 5.28], [3.524, 6.792, 12.276], [4.222, 4.324, 11.335], [8.323, 4.972, 9.56], [9.943, 1.676, 7.381], [4.565, 7.518, 14.95], [5.21, 1.019, 7.662], [4.729, 10.41, 11.434], [9.902, 0.652, 23.713], [4.7, 9.622, 18.165], [6.424, 5.505, 16.208], [1.153, 3.045, 21.697], [2.905, 4.462, 22.178], [1.153, 1.799, 23.285], [8.159, 7.044, 23.288], [2.89, 0.135, 18.201], [6.405, 4.463, 22.178], [8.207, 3.047, 19.601], [1.659, 6.949, 17.6], [9.891, -0.065, 18.393], [2.654, 1.59, 19.682], [8.537, 4.731, 16.063], [7.876, 3.9, 14.394], [8.164, 8.293, 21.706], [2.882, 4.183, 20.025], [1.154, 5.572, 21.898], [9.906, 9.708, 22.191], [1.156, 8.294, 21.705], [1.134, 8.001, 19.688], [4.104, 1.704, 17.736], [9.909, 8.34, 23.668], [2.904, 8.342, 23.661], [8.154, 1.797, 23.283], [2.902, 3.095, 23.653], [4.702, 6.708, 18.124], [6.385, 5.506, 18.336], [9.903, 3.093, 23.658], [4.654, 0.324, 21.894], [10.234, 9.639, 20.122], [9.048, 0.939, 16.621], [6.128, 9.561, 20.116], [0.874, 1.391, 17.53], [4.63, 8.112, 19.638], [3.02, 5.521, 18.314], [4.656, 5.576, 21.89], [2.912, 9.42, 19.956], [6.402, 3.094, 23.649], [6.392, 1.626, 19.408], [2.902, 9.71, 22.187], [3.709, 3.121, 16.337], [2.909, 5.9, 23.706], [1.978, 3.825, 17.749], [8.156, 0.32, 21.899], [9.942, 4.094, 19.979], [6.437, 0.647, 16.978], [2.854, 6.861, 19.876], [2.904, 0.654, 23.709], [8.05, 9.398, 18.468], [1.152, 0.322, 21.9], [4.652, 3.05, 21.695], [6.404, 9.711, 22.187], [0.362, 1.1, 14.842], [6.406, 5.9, 23.706], [10.005, 3.369, 16.21], [8.16, 3.045, 21.697], [8.157, 5.573, 21.894], [1.131, 2.942, 19.394], [4.555, 2.749, 19.562], [4.653, 1.8, 23.279], [4.657, 7.046, 23.285], [9.905, 5.898, 23.711], [9.906, 4.46, 22.183], [6.612, 7.057, 19.758], [1.156, 7.045, 23.289], [3.305, 9.517, 13.443], [6.407, 8.342, 23.658], [7.818, 3.957, 17.842], [4.655, 8.298, 21.702], [6.402, 0.653, 23.707], [2.149, 0.607, 13.994], [7.648, 9.162, 15.419], [2.69, 2.113, 15.136], [8.205, 7.659, 19.176], [5.008, 5.835, 15.259], [9.61, 8.639, 13.213], [9.829, 7.175, 19.594], [8.92, 7.918, 14.779], [6.58, 2.808, 14.051], [3.56, 5.182, 16.006], [7.576, 6.928, 13.898], [2.506, 9.821, 16.111], [6.322, -0.022, 18.61], [8.037, 6.607, 17.738], [5.292, 3.123, 15.139], [3.356, 7.845, 13.708], [1.426, 8.289, 16.261], [7.218, 1.174, 14.268], [7.589, 0.362, 15.747], [4.702, 4.149, 18.128], [10.175, 8.862, 16.086], [9.635, 1.659, 19.34], [1.064, 7.921, 11.682], [9.62, 6.313, 15.439], [1.84, 7.496, 14.598], [1.148, 9.363, 18.123]]}, "run_times": ["melt and quench of 2 cells with the learned potential PET-MAD, 64 runs (169 atoms): 3,325 to 6,371 s each on 4 vCPUs (AMD EPYC, Intel Xeon).", "r²SCAN relaxation, 128 runs (169 atoms): 109 to 1,990 s each on 16 vCPUs (AMD EPYC, Intel Xeon).", "HSE06 single point, 4 runs (169 atoms): 419 to 728 s each on 16 vCPUs (AMD EPYC, Intel Xeon)."]}